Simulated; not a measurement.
{"formula": "LiGeSbO5", "space_group": "C2/c", "property": "phonon spectrum", "method": {"name": "harmonic phonons by finite displacements in r²SCAN", "program": "Our DFT code for the forces and phonopy 4.13 for the interpolation, with our own scripts for the force constants and sums", "known_error": "In our tests of r²SCAN, 11 of 136 crystals with a measured structure had an imaginary mode, and in 7 crystals whose lowest mode was at 20i to 73i cm⁻¹, VASP's lay within 9 cm⁻¹ of it."}, "notes": ["The force constants are from frozen waves at 6 distinct wavevectors, on a superlattice that is at least 10 Å across.", "The LO–TO splitting is from Born charges and ε∞ found by perturbation theory in our DFT code with r²SCAN.", "The optical frequencies at Γ are without the shift of the longitudinal modes.", "The zone's boundary is listed only where a wave doubles the cell.", "The dispersion's lines are in the reciprocal axes of the conventional cell, and run from Γ up to the wave that doubles the primitive cell. A point with * is interpolated, which is least sure for the lowest branches, and can make a real mode imaginary. At ζ = 0 the longitudinal modes have their shift for that direction.", "A negative frequency is an imaginary one.", "Wavevectors q are in the reciprocal axes of the conventional cell. After ≡ comes the shortest equivalent one.", "The values leave out spin–orbit coupling.", "The remaining notes are on the crystal's structure and ground state.", "The gap in r²SCAN is typically 20 to 30% too narrow, by our tests."], "caution": "Some of these results are doubtful; see the notes after them.", "values": {"has_imaginary_modes": true, "most_imaginary_frequency_cm-1": -103, "most_imaginary_at": "Γ", "highest_frequency_cm-1": 913, "optical_frequencies_at_gamma_cm-1": [-103, 44, 122, 133, 134, 153, 177, 190, 199, 199, 207, 238, 239, 245, 269, 288, 298, 299, 313, 315, 334, 336, 349, 351, 368, 455, 459, 464, 467, 487, 488, 533, 534, 534, 547, 660, 708, 734, 735, 744, 749, 816, 867, 871, 871], "highest_longitudinal_frequency_at_gamma_cm-1": 913, "frequencies_at_zone_boundary_cm-1": {"q = (1, 0, 0) ≡ (0, 1, 0)": [-31, 77, 90, 104, 112, 145, 151, 151, 172, 178, 190, 200, 204, 217, 234, 235, 251, 254, 266, 278, 286, 309, 323, 334, 336, 352, 364, 415, 426, 442, 461, 489, 518, 521, 524, 526, 557, 562, 662, 702, 744, 761, 778, 810, 821, 857, 872, 890], "q = (1/2, 1/2, 1/2)": [31, 32, 75, 93, 101, 129, 139, 162, 164, 174, 190, 201, 207, 225, 236, 236, 254, 260, 264, 288, 292, 311, 322, 325, 338, 356, 380, 384, 430, 431, 479, 484, 498, 498, 526, 536, 554, 576, 681, 708, 734, 745, 777, 778, 844, 846, 873, 894], "q = (1/2, 1/2, 0)": [32, 53, 60, 75, 111, 118, 129, 167, 168, 194, 195, 199, 207, 217, 218, 225, 252, 266, 271, 279, 287, 304, 311, 335, 341, 368, 372, 394, 426, 442, 481, 482, 487, 517, 522, 532, 549, 587, 666, 705, 731, 751, 772, 803, 810, 865, 875, 898], "q = (1, 0, 1/2) ≡ (0, 1, 1/2)": [52, 52, 123, 123, 129, 129, 161, 161, 172, 172, 190, 190, 206, 206, 215, 215, 263, 263, 274, 274, 303, 303, 326, 326, 354, 354, 379, 379, 447, 447, 467, 467, 512, 512, 521, 521, 560, 560, 686, 686, 747, 747, 792, 792, 844, 844, 882, 882], "q = (0, 0, 1/2)": [59, 59, 85, 85, 107, 107, 138, 138, 155, 155, 186, 186, 211, 211, 242, 242, 267, 267, 290, 290, 312, 312, 328, 328, 348, 348, 368, 368, 459, 459, 467, 467, 490, 490, 531, 531, 542, 542, 706, 706, 740, 740, 747, 747, 869, 869, 882, 882]}, "dispersion_cm-1": {"(ζ, 0, 0)": {"ζ = 0": [-103, 0, 0, 0, 77, 122, 133, 136, 153, 177, 190, 199, 204, 207, 239, 245, 248, 269, 288, 298, 299, 315, 317, 334, 349, 351, 368, 414, 455, 459, 464, 467, 487, 488, 533, 534, 547, 577, 660, 709, 734, 735, 749, 757, 867, 871, 871, 906], "ζ = 1/2*": [38, 41, 76, 103, 115, 131, 143, 156, 160, 162, 188, 202, 206, 216, 229, 236, 249, 252, 258, 285, 295, 297, 311, 345, 357, 366, 371, 388, 430, 439, 466, 480, 497, 514, 522, 529, 559, 582, 666, 705, 744, 752, 764, 790, 822, 861, 882, 893], "ζ = 1": [-31, 77, 90, 104, 112, 145, 151, 151, 172, 178, 190, 200, 204, 217, 234, 235, 251, 254, 266, 278, 286, 309, 323, 334, 336, 352, 364, 415, 426, 442, 461, 489, 518, 521, 524, 526, 557, 562, 662, 702, 744, 761, 778, 810, 821, 857, 872, 890]}, "(0, ζ, 0)": {"ζ = 0": [-103, 0, 0, 0, 44, 122, 134, 134, 153, 177, 190, 199, 207, 218, 238, 245, 269, 278, 288, 298, 303, 313, 315, 334, 336, 351, 357, 372, 455, 459, 464, 479, 488, 533, 534, 534, 535, 555, 660, 708, 734, 735, 744, 816, 838, 867, 871, 896], "ζ = 1/2*": [-77, 39, 63, 79, 102, 122, 145, 153, 170, 179, 180, 195, 197, 212, 234, 256, 257, 259, 280, 286, 290, 314, 325, 326, 328, 352, 366, 396, 444, 455, 464, 487, 490, 525, 527, 541, 550, 553, 661, 705, 739, 752, 755, 813, 831, 864, 870, 893], "ζ = 1": [-31, 77, 90, 104, 112, 145, 151, 151, 172, 178, 190, 200, 204, 217, 234, 235, 251, 254, 266, 278, 286, 309, 323, 334, 336, 352, 364, 415, 426, 442, 461, 489, 518, 521, 524, 526, 557, 562, 662, 702, 744, 761, 778, 810, 821, 857, 872, 890]}, "(0, 0, ζ)": {"ζ = 0": [-103, 0, 0, 0, 122, 128, 133, 147, 153, 177, 195, 199, 207, 214, 238, 239, 245, 276, 288, 298, 299, 315, 330, 334, 349, 351, 368, 368, 455, 459, 467, 487, 488, 491, 533, 534, 535, 547, 660, 734, 735, 740, 749, 761, 867, 871, 871, 889], "ζ = 1/4*": [-75, 42, 47, 83, 110, 119, 132, 144, 147, 175, 188, 192, 210, 220, 228, 243, 269, 276, 279, 287, 305, 318, 329, 329, 350, 351, 367, 369, 457, 460, 464, 479, 490, 491, 532, 532, 537, 546, 675, 729, 735, 742, 748, 754, 867, 871, 874, 887], "ζ = 1/2": [59, 59, 85, 85, 107, 107, 138, 138, 155, 155, 186, 186, 211, 211, 242, 242, 267, 267, 290, 290, 312, 312, 328, 328, 348, 348, 368, 368, 459, 459, 467, 467, 490, 490, 531, 531, 542, 542, 706, 706, 740, 740, 747, 747, 869, 869, 882, 882]}}, "density_of_states": {"bin_width_cm-1": 50, "percent_of_modes": [2, 5, 7, 10, 9, 10, 8, 6, 4, 7, 8, 3, 0, 2, 5, 4, 3, 6, 0], "percent_imaginary": 0.9}, "mean_frequency_cm-1": null, "zero_point_energy_meV_per_atom": null, "vibrational_entropy_J_per_K_mol_atoms": null, "isochoric_heat_capacity_J_per_K_mol_atoms": null}, "structure": {"cell": {"a": 6.359, "b": 8.893, "c": 7.223, "beta": 113.95}, "sites": [["Li", "4e", 0, 0.3089, 0.25], ["Ge", "4e", 0, 0.6926, 0.25], ["Sb", "4a", 0, 0, 0], ["O", "4e", 0, 0.0875, 0.25], ["O", "8f", 0.1389, 0.1929, 0.6347], ["O", "8f", 0.187, 0.4256, 0.9367]], "relaxed_in": "r²SCAN", "starting_structure": "a calculated one from the Alexandria database"}, "ground_state": {"method": "r²SCAN", "program": "our DFT code", "energy_above_hull_meV_per_atom": 24, "magnetic_order": "none"}, "notes_on_the_results": {"notes": ["There are imaginary modes at 2 of the 6 wavevectors that were calculated. The lowest calculated mode is 103i cm⁻¹ at Γ. It has 61% of its kinetic energy on O and 33% on Li. Li moves furthest. So the crystal would distort at 0 K, unless zero-point motion prevents it. Heat can make such a structure stable, which harmonic phonons can't show.", "The sums over the modes don't count as values, since they need every mode to be real. With every imaginary mode, which is 0.9% of all, taken as a real one of the same size, the sums over the zone give a mean frequency of 398 cm⁻¹, a zero-point energy of 74.0 meV per atom, and at 298 K an entropy of 18.7 and a heat capacity of 18.1 J/(K·mol of atoms). The lowest gap in the spectrum runs from 415 to 426 cm⁻¹."]}, "run_times": {"this_property": ["Our DFT code, r²SCAN single point, 31 runs (16 atoms, 96 k-points): 24 to 44 s each on 4 vCPUs (Intel Xeon), summing to 17 min.", "Our DFT code, r²SCAN single point, 91 runs (32 atoms, 48 k-points): 7 to 59 s each on 16 vCPUs, summing to 31 min.", "Our DFT code, r²SCAN DFPT permittivity and Born charges with their ground state (16 atoms, 48 k-points, further k-points of its own for the field's response): 8 s on 16 vCPUs (AMD EPYC).", "phonopy, phonon spectrum and thermal properties from given force constants (16 atoms): 5 s on 4 vCPUs (AMD EPYC).", "phonopy, phonon density of states from given force constants (16 atoms): 4 s on 4 vCPUs (AMD EPYC).", "phonopy, phonon dispersion from given force constants (16 atoms): 3 s on 4 vCPUs (AMD EPYC).", "Together these used 9.4 vCPU-hours."]}}